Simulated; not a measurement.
{"material": "amorphous Al₂Sn₂O₇ on monolayer WSe₂", "family": "amorphous insulators on monolayer channels", "design": {"channel": "WSe2", "host": "Sn", "guest": "Al", "share": 0.5, "nitrogen": 0}, "what": "one periodic stack of amorphous Al₂Sn₂O₇ and monolayer WSe₂, with two interfaces", "formula": "Al24Sn24W12H8O88Se24", "method": "A stack is periodic, with one perfect trigonal prismatic sheet of 12 formula units between the two faces of a film of the insulator. The film was melted and quenched alone by the learned potential PET-MAD, with every mass set to 25 u, and four hydrogens on each face, which extra anions balance (two H₂O in an oxide). Restraints kept it within 21 Å, the anions apart, and each hydrogen on an anion near its face. That potential, with D3's dispersion, laid the sheet on the film and set the stack's height. Then r²SCAN+rVV10 relaxed its atoms for up to about eight steps at Γ, and r²SCAN at one other k-point lined up the sheet and the film's middle by the potentials at their atoms. The insulator's edges are medians over 6 cells of the glass alone, which PET-MAD quenched and r²SCAN relaxed. They are from PBE0 with 1/ε∞ of exact exchange, in one snapshot of PET-MAD's zero-point and 300 K vibrations. The sheet is cut from the 2H crystal, as r²SCAN+rVV10 relaxes that. Its edges are the free sheet's in HSE06, each moved as spin–orbit coupling moves r²SCAN's. The code is our DFT code, but for the crystal, the spin–orbit shifts and the glass's ε∞, which are VASP's.", "check_against_measurements": {"summary": "This method failed its check, against 20 barriers for holes by photoemission on MoS₂ and WS₂ of one or more layers. A change of insulator was 1.31 eV off (root mean square), where 0.5 was allowed and predicting no change gives 1.28. The values were 1.0 eV off, and the worst, one each of TiO₂ and ZnO, 2.5 eV. Three changes of channel on silica were 0.95 eV off, against 0.57. Six conduction edges by internal photoemission were from 0.4 eV too low to 1.4 eV too high. These figures are from before hydrogen was tethered to the anions in the melt. The channel's gap, which the barrier for electrons subtracts, is unchecked, as are the density, the permittivity and the bonds.", "properties": {}}, "caveats": ["The barriers rest on the dipoles of the film's faces, which the potential and the assumed amount of hydrogen set, and the standard errors leave that out. The potential feels no long-range field, and nothing keeps a film unpolarised. So a stack's barriers are for the film's middle, between faces whose own can differ by 2 eV. An insulator that is grown on a sheet may meet it quite differently, and its screening of the sheet's gap isn't included.", "A stack has a gap if r²SCAN gives it over 0.3 eV at its one k-point. The others are averaged in, and the mean is unsound if they are the majority.", "By our own rule, a cell is partly crystallised if its cations' strongest Bragg peak is over half a perfect crystal's. Glassy ones have 0.15 to 0.4 of it, and some lie between.", "The hybrid's gaps of these glasses can miss those of real films by about 2 eV either way. Silica's is 9.9 eV against a measured 8.9 (Afanas'ev and Stesmans, 2000).", "The quick quench leaves defects in some films, such as molecules of water, or silicon with under four anions."], "this_stack": {"electron_barrier_ev": 0.395, "hole_barrier_ev": 2.18, "r2scan_gap_at_one_k_point_ev": 0.134}, "mean_of_all_stacks": {"electron_barrier_ev": -1.092, "hole_barrier_ev": 3.667, "percent_with_a_gap": 81.25}, "partly_crystallised": false, "strongest_bragg_peak_of_the_cations": 0.221, "closest_pair_across_without_hydrogen": {"atoms": "Se–O", "angstrom": 2.84}, "hydrogens_on_no_anion": 0, "quench_ps": 14.7, "structure_from_learned_potential": {"lattice_angstrom": [[11.424, 0.0, 0.0], [-5.712, 9.894, 0.0], [0.0, 0.0, 26.168]], "sites_fractional": [["W", 0.1508, 0.6487, 0.0644], ["Se", 0.8159, 0.315, 0.0015], ["Se", 0.8175, 0.3176, 0.1288], ["W", 0.3173, 0.982, 0.0653], ["Se", 0.9839, 0.6493, 0.001], ["Se", 0.9843, 0.6486, 0.1275], ["W", 0.1499, 0.1477, 0.0652], ["Se", 0.817, 0.8165, 0.0017], ["Se", 0.817, 0.8146, 0.1286], ["W", 0.3164, 0.4821, 0.0648], ["Se", 0.9837, 0.1485, 0.0016], ["Se", 0.9847, 0.1505, 0.1288], ["W", 0.4856, 0.8162, 0.0659], ["Se", 0.1504, 0.4817, 0.0009], ["Se", 0.1497, 0.4829, 0.1277], ["W", 0.4832, 0.3148, 0.0646], ["Se", 0.1512, 0.9818, 0.0014], ["Se", 0.1503, 0.9816, 0.1288], ["W", 0.65, 0.6488, 0.065], ["Se", 0.3154, 0.3137, 0.0018], ["Se", 0.3171, 0.3155, 0.128], ["W", 0.8175, 0.9831, 0.0657], ["Se", 0.4838, 0.6496, 0.0016], ["Se", 0.4833, 0.6476, 0.1287], ["W", 0.6505, 0.1493, 0.0659], ["Se", 0.3205, 0.8162, 0.0026], ["Se", 0.3168, 0.8148, 0.1288], ["W", 0.8164, 0.4823, 0.0647], ["Se", 0.4841, 0.1479, 0.0013], ["Se", 0.483, 0.1494, 0.1289], ["W", 0.9843, 0.8159, 0.0648], ["Se", 0.6495, 0.4821, 0.0012], ["Se", 0.6495, 0.4816, 0.1281], ["W", 0.9833, 0.316, 0.0648], ["Se", 0.6516, 0.9838, 0.0028], ["Se", 0.6512, 0.9831, 0.1297], ["Sn", 0.6132, 0.7373, 0.635], ["O", 0.1089, 0.093, 0.724], ["O", 0.5015, 0.2854, 0.8206], ["O", 0.3641, 0.263, 0.2706], ["O", 0.7498, 0.382, 0.6635], ["O", 0.8292, 0.586, 0.2255], ["O", 0.2152, 0.3104, 0.8097], ["Sn", 0.0428, 0.5274, 0.5914], ["O", 0.7152, 0.2791, 0.5111], ["O", 0.6382, 0.5946, 0.6709], ["Sn", 0.1357, 0.9133, 0.7443], ["O", 0.3298, 0.9673, 0.5908], ["O", 0.2825, 0.4739, 0.2208], ["Sn", 0.3321, 0.2632, 0.8497], ["O", 0.9417, 0.6977, 0.6507], ["O", 0.2686, 0.2071, 0.6258], ["O", 0.8728, 0.5422, 0.5646], ["O", 0.6586, 0.7239, 0.4982], ["O", 0.9749, 0.2926, 0.4614], ["O", 0.4423, 0.1378, 0.4497], ["O", 0.1722, 0.0064, 0.4832], ["Sn", 0.5238, 0.1763, 0.2657], ["O", 0.5678, 0.3654, 0.5901], ["O", 0.1174, 0.8284, 0.8222], ["Sn", 0.2946, 0.5638, 0.8133], ["Sn", 0.8135, 0.5692, 0.6988], ["Al", 0.0175, 0.1748, 0.4879], ["O", 0.2327, 0.3809, 0.3398], ["Sn", 0.9543, 0.2788, 0.6648], ["Al", 0.3321, 0.5614, 0.5579], ["Al", 0.0901, 0.508, 0.7341], ["O", 0.2315, 0.8203, 0.4659], ["Al", 0.4523, 0.3499, 0.5427], ["Sn", 0.5075, 0.5365, 0.7322], ["O", 0.4692, 0.561, 0.8044], ["O", 0.1683, 0.4472, 0.5834], ["Sn", 0.2892, 0.5308, 0.2921], ["Al", 0.4461, 0.8767, 0.8622], ["O", 0.4173, 0.419, 0.8989], ["O", 0.8533, 0.3852, 0.2905], ["O", 0.5656, 0.8703, 0.9003], ["Al", 0.1186, 0.0762, 0.6547], ["O", 0.1195, 0.5468, 0.2913], ["O", 0.225, 0.0332, 0.3868], ["O", 0.9738, 0.7992, 0.5338], ["Al", 0.1945, 0.6467, 0.4675], ["Sn", 0.3456, 0.9981, 0.509], ["O", 0.4121, 0.8679, 0.6553], ["O", 0.6671, 0.1208, 0.3023], ["O", 0.1673, 0.7179, 0.5972], ["O", 0.2974, 0.612, 0.502], ["Sn", 0.5104, 0.9322, 0.589], ["O", 0.462, 0.9614, 0.384], ["O", 0.9285, 0.5135, 0.7424], ["O", 0.4614, 0.1585, 0.3427], ["Al", 0.1388, 0.8805, 0.4269], ["Al", 0.929, 0.7817, 0.5995], ["Al", 0.1957, 0.2981, 0.5913], ["O", 0.9033, 0.9976, 0.5065], ["O", 0.0495, 0.4845, 0.6664], ["O", 0.1081, 0.5533, 0.8047], ["Al", 0.2375, 0.8408, 0.6461], ["O", 0.9053, 0.6359, 0.3293], ["O", 0.1843, 0.9589, 0.6694], ["O", 0.7801, 0.1357, 0.6882], ["Sn", 0.5318, 0.9234, 0.3189], ["O", 0.9404, 0.7479, 0.7515], ["O", 0.9022, 0.4892, 0.3951], ["O", 0.6651, 0.5015, 0.7536], ["O", 0.7632, 0.5394, 0.4629], ["O", 0.7685, 0.7649, 0.5906], ["Sn", 0.7311, 0.3432, 0.5839], ["O", 0.3393, 0.3753, 0.7139], ["O", 0.2147, 0.7876, 0.7171], ["Al", 0.5418, 0.1377, 0.3986], ["O", 0.6988, 0.6314, 0.3832], ["O", 0.0188, 0.5592, 0.4912], ["O", 0.6756, 0.8772, 0.3299], ["O", 0.3648, 0.4256, 0.5671], ["O", 0.2842, 0.5682, 0.889], ["Al", 0.7524, 0.8596, 0.5371], ["Al", 0.267, 0.9663, 0.852], ["O", 0.4692, 0.1888, 0.6928], ["Sn", 0.4168, 0.1653, 0.6205], ["O", 0.4702, 0.6216, 0.4142], ["O", 0.4537, 0.0288, 0.847], ["O", 0.4604, 0.3878, 0.4786], ["O", 0.8989, 0.3232, 0.593], ["Sn", 0.1065, 0.3545, 0.3951], ["O", 0.4105, 0.717, 0.3185], ["Sn", 0.3212, 0.2139, 0.4279], ["O", 0.3848, 0.9515, 0.2854], ["Al", 0.1802, 0.2708, 0.7427], ["O", 0.4434, 0.3611, 0.3834], ["O", 0.7174, 0.2383, 0.3996], ["O", 0.4036, 0.7744, 0.8077], ["O", 0.6799, 0.9196, 0.588], ["O", 0.2783, 0.5912, 0.7357], ["O", 0.5115, 0.008, 0.7443], ["O", 0.2969, 0.0513, 0.7867], ["O", 0.8098, 0.5064, 0.841], ["O", 0.1229, 0.1854, 0.5377], ["O", 0.2866, 0.839, 0.8936], ["O", 0.0611, 0.2023, 0.6378], ["Al", 0.3236, 0.976, 0.3476], ["O", 0.9478, 0.2562, 0.3531], ["Al", 0.8425, 0.6157, 0.3973], ["Al", 0.7968, 0.508, 0.2847], ["O", 0.4915, 0.9545, 0.5165], ["O", 0.179, 0.8127, 0.3648], ["Sn", 0.6405, 0.1843, 0.6984], ["O", 0.3793, 0.1737, 0.5424], ["O", 0.0627, 0.3316, 0.733], ["O", 0.5422, 0.7401, 0.7068], ["O", 0.6603, 0.25, 0.7722], ["O", 0.4839, 0.5368, 0.2989], ["Sn", 0.9783, 0.6331, 0.8055], ["O", 0.0274, 0.9639, 0.6021], ["Al", 0.9198, 0.6466, 0.5004], ["Sn", 0.4043, 0.8049, 0.7296], ["O", 0.4513, 0.6986, 0.5942], ["O", 0.9731, 0.7461, 0.434], ["Sn", 0.8476, 0.3724, 0.4585], ["Al", 0.0535, 0.9924, 0.5342], ["Al", 0.674, 0.3965, 0.8016], ["O", 0.251, 0.0914, 0.8864], ["O", 0.1639, 0.5579, 0.4053], ["Sn", 0.5896, 0.5711, 0.4516], ["Sn", 0.5682, 0.6863, 0.3503], ["O", 0.5942, 0.1394, 0.6129], ["Al", 0.8002, 0.2497, 0.3388], ["Al", 0.4727, 0.3802, 0.3184], ["O", 0.1478, 0.2264, 0.436], ["Sn", 0.0725, 0.6187, 0.3509], ["O", 0.628, 0.3961, 0.2975], ["Al", 0.483, 0.12, 0.7884], ["H", 0.2704, 0.2095, 0.28], ["H", 0.9498, 0.4213, 0.2822], ["H", 0.3375, 0.4313, 0.2206], ["H", 0.8989, 0.679, 0.2268], ["H", 0.322, 0.5145, 0.9023], ["H", 0.4783, 0.4918, 0.8762], ["H", 0.2192, 0.7456, 0.8982], ["H", 0.5919, 0.8064, 0.8898]]}, "structure_after_r2scan": {"lattice_angstrom": [[11.424, 0.0, 0.0], [-5.712, 9.894, 0.0], [0.0, 0.0, 26.168]], "sites_fractional": [["W", 0.188, 0.5817, 0.063], ["Se", 0.8521, 0.2469, 0.9987], ["Se", 0.8535, 0.2474, 0.1266], ["W", 0.351, 0.9133, 0.0631], ["Se", 0.0196, 0.5796, 0.9991], ["Se", 0.0194, 0.5787, 0.1271], ["W", 0.1878, 0.0818, 0.0636], ["Se", 0.8534, 0.7472, 0.9994], ["Se", 0.8537, 0.748, 0.1266], ["W", 0.3505, 0.4125, 0.063], ["Se", 0.0201, 0.0784, 0.9989], ["Se", 0.0195, 0.0803, 0.1271], ["W", 0.5195, 0.7455, 0.0638], ["Se", 0.1855, 0.4131, 0.9988], ["Se", 0.1825, 0.411, 0.1259], ["W", 0.5191, 0.2442, 0.0632], ["Se", 0.1851, 0.9144, 0.9996], ["Se", 0.1854, 0.9132, 0.1274], ["W", 0.6879, 0.581, 0.0634], ["Se", 0.3529, 0.2465, 0.9993], ["Se", 0.3542, 0.2476, 0.1273], ["W", 0.8519, 0.914, 0.0634], ["Se", 0.5195, 0.5799, 0.9997], ["Se", 0.5193, 0.5784, 0.127], ["W", 0.6869, 0.0816, 0.0629], ["Se", 0.3545, 0.7476, 0.9994], ["Se", 0.3527, 0.7474, 0.1271], ["W", 0.8506, 0.4134, 0.0631], ["Se", 0.5185, 0.0786, 0.9986], ["Se", 0.5191, 0.0788, 0.1271], ["W", 0.0197, 0.7451, 0.0633], ["Se", 0.6846, 0.413, 0.999], ["Se", 0.6844, 0.4122, 0.1271], ["W", 0.0183, 0.2439, 0.0622], ["Se", 0.6864, 0.9133, 0.9999], ["Se", 0.6858, 0.9142, 0.1273], ["Sn", 0.6027, 0.7537, 0.636], ["O", 0.0967, 0.1078, 0.7243], ["O", 0.489, 0.3011, 0.8225], ["O", 0.3636, 0.273, 0.2712], ["O", 0.7388, 0.3973, 0.664], ["O", 0.8203, 0.5918, 0.2244], ["O", 0.2005, 0.3197, 0.8104], ["Sn", 0.0335, 0.5435, 0.594], ["O", 0.7086, 0.2965, 0.5107], ["O", 0.6235, 0.6079, 0.6708], ["Sn", 0.1255, 0.9298, 0.7448], ["O", 0.318, 0.9842, 0.5914], ["O", 0.3072, 0.553, 0.2174], ["Sn", 0.3145, 0.2699, 0.8502], ["O", 0.9281, 0.71, 0.6504], ["O", 0.2587, 0.2231, 0.6256], ["O", 0.8658, 0.5555, 0.5642], ["O", 0.649, 0.7487, 0.4977], ["O", 0.9707, 0.3098, 0.4605], ["O", 0.4336, 0.1513, 0.4511], ["O", 0.1617, 0.021, 0.4839], ["Sn", 0.5143, 0.1958, 0.272], ["O", 0.5603, 0.3826, 0.5892], ["O", 0.107, 0.8401, 0.8238], ["Sn", 0.2855, 0.5828, 0.8142], ["Sn", 0.8013, 0.5835, 0.6994], ["Al", 0.0118, 0.1919, 0.4874], ["O", 0.223, 0.4014, 0.3351], ["Sn", 0.9433, 0.2932, 0.6659], ["Al", 0.3225, 0.5786, 0.5581], ["Al", 0.0793, 0.5221, 0.7354], ["O", 0.2236, 0.8368, 0.4663], ["Al", 0.4436, 0.3669, 0.5423], ["Sn", 0.4942, 0.5509, 0.7326], ["O", 0.4559, 0.5736, 0.8047], ["O", 0.1596, 0.4652, 0.584], ["Sn", 0.2798, 0.5582, 0.2909], ["Al", 0.4373, 0.8944, 0.8635], ["O", 0.3881, 0.4185, 0.9022], ["O", 0.8435, 0.4, 0.2922], ["O", 0.5613, 0.8981, 0.9016], ["Al", 0.1091, 0.0934, 0.6551], ["O", 0.1086, 0.5686, 0.2913], ["O", 0.2183, 0.0493, 0.3879], ["O", 0.9639, 0.8148, 0.5345], ["Al", 0.1865, 0.6632, 0.4674], ["Sn", 0.3339, 0.0126, 0.5109], ["O", 0.4024, 0.886, 0.6561], ["O", 0.6599, 0.1384, 0.3018], ["O", 0.159, 0.7343, 0.598], ["O", 0.2881, 0.6261, 0.5014], ["Sn", 0.5014, 0.9492, 0.59], ["O", 0.4567, 0.9744, 0.3854], ["O", 0.9178, 0.5295, 0.7426], ["O", 0.4582, 0.1744, 0.3475], ["Al", 0.1303, 0.8973, 0.428], ["Al", 0.9178, 0.799, 0.6002], ["Al", 0.1864, 0.3153, 0.5916], ["O", 0.8952, 0.0157, 0.5068], ["O", 0.0388, 0.4991, 0.6679], ["O", 0.0967, 0.5683, 0.8055], ["Al", 0.2277, 0.8582, 0.6468], ["O", 0.8936, 0.6515, 0.3295], ["O", 0.1725, 0.9744, 0.6698], ["O", 0.7684, 0.1518, 0.6896], ["Sn", 0.5257, 0.9412, 0.3195], ["O", 0.9315, 0.7657, 0.7519], ["O", 0.8883, 0.5033, 0.3955], ["O", 0.6528, 0.518, 0.7541], ["O", 0.7537, 0.5614, 0.464], ["O", 0.7566, 0.7806, 0.5907], ["Sn", 0.7224, 0.3579, 0.5842], ["O", 0.3263, 0.3899, 0.714], ["O", 0.2054, 0.8058, 0.7179], ["Al", 0.5372, 0.1491, 0.4027], ["O", 0.6879, 0.6475, 0.3833], ["O", 0.0102, 0.5766, 0.4893], ["O", 0.6677, 0.8932, 0.3299], ["O", 0.356, 0.443, 0.5664], ["O", 0.2724, 0.5834, 0.8897], ["Al", 0.7439, 0.8808, 0.5382], ["Al", 0.2544, 0.9771, 0.8535], ["O", 0.4579, 0.2045, 0.6927], ["Sn", 0.4081, 0.1833, 0.6204], ["O", 0.4595, 0.6365, 0.415], ["O", 0.4405, 0.0439, 0.8478], ["O", 0.4545, 0.4049, 0.4778], ["O", 0.8892, 0.3377, 0.5942], ["Sn", 0.1034, 0.3721, 0.3939], ["O", 0.4, 0.7382, 0.3217], ["Sn", 0.3167, 0.2311, 0.4283], ["O", 0.3809, 0.9758, 0.2865], ["Al", 0.1683, 0.2851, 0.7436], ["O", 0.4269, 0.3769, 0.3816], ["O", 0.7123, 0.2491, 0.4008], ["O", 0.3949, 0.792, 0.8088], ["O", 0.6721, 0.9394, 0.5894], ["O", 0.268, 0.6088, 0.7364], ["O", 0.5008, 0.0252, 0.7455], ["O", 0.284, 0.0669, 0.7878], ["O", 0.7986, 0.5251, 0.8412], ["O", 0.1155, 0.203, 0.5376], ["O", 0.2791, 0.8522, 0.8961], ["O", 0.0521, 0.22, 0.6383], ["Al", 0.3171, 0.9916, 0.3506], ["O", 0.9431, 0.2727, 0.3526], ["Al", 0.8314, 0.6324, 0.398], ["Al", 0.7878, 0.5229, 0.2849], ["O", 0.4823, 0.9725, 0.5176], ["O", 0.1723, 0.8284, 0.3652], ["Sn", 0.629, 0.2008, 0.6995], ["O", 0.3696, 0.1909, 0.542], ["O", 0.0504, 0.3455, 0.7341], ["O", 0.5317, 0.758, 0.7072], ["O", 0.6472, 0.2678, 0.7727], ["O", 0.4771, 0.5591, 0.2977], ["Sn", 0.9679, 0.6485, 0.8056], ["O", 0.016, 0.9808, 0.6026], ["Al", 0.9111, 0.6624, 0.5013], ["Sn", 0.3942, 0.8223, 0.7306], ["O", 0.443, 0.7164, 0.594], ["O", 0.9654, 0.7625, 0.4334], ["Sn", 0.8447, 0.3892, 0.4595], ["Al", 0.0445, 0.0094, 0.5349], ["Al", 0.6604, 0.4137, 0.8029], ["O", 0.2331, 0.0991, 0.8876], ["O", 0.1541, 0.5729, 0.4048], ["Sn", 0.583, 0.5924, 0.4534], ["Sn", 0.5581, 0.7032, 0.3515], ["O", 0.5844, 0.1562, 0.6127], ["Al", 0.7943, 0.2652, 0.3398], ["Al", 0.4613, 0.4028, 0.3176], ["O", 0.1429, 0.244, 0.4352], ["Sn", 0.0596, 0.6347, 0.3523], ["O", 0.6161, 0.4103, 0.2971], ["Al", 0.4711, 0.1363, 0.7896], ["H", 0.2679, 0.2156, 0.2764], ["H", 0.9396, 0.4374, 0.283], ["H", 0.3885, 0.5467, 0.2148], ["H", 0.8956, 0.6824, 0.2223], ["H", 0.3025, 0.5225, 0.9024], ["H", 0.4592, 0.4939, 0.8834], ["H", 0.213, 0.7576, 0.8991], ["H", 0.6119, 0.8589, 0.888]]}, "definitions": "The barrier for holes is the channel's valence edge less the insulator's, and that for electrons is the insulator's conduction edge less the channel's. By our own rule, the glass's valence edge passes over one filled level for every 20 anions, which in oxides usually puts it 0.2 to 0.7 eV under the highest, and with nitrogen can put it further. Its conduction edge passes over up to as many empty levels that are spread over fewer than ten atoms.", "run_times": ["r²SCAN and HSE06 on the channel in our DFT code, 2 runs (3 to 12 atoms): 24 to 45 s each on 16 vCPUs (AMD EPYC, Intel Xeon).", "melt, quench and vibrations of the glass with PET-MAD, 6 runs (121 atoms): 2,527 to 3,013 s each on 4 vCPUs (AMD EPYC).", "r²SCAN relaxation of the glass in our DFT code, 6 runs (121 atoms): 102 to 208 s each on 16 vCPUs (AMD EPYC, Intel Xeon).", "levels of the glass in our DFT code, once with HSE06 and twice with dielectric-dependent PBE0, 6 runs (121 atoms): 276 to 430 s each on 16 vCPUs (AMD EPYC, Intel Xeon).", "melt and quench of the film with PET-MAD, 16 runs (144 atoms): 839 to 2,381 s each on 4 vCPUs (AMD EPYC, Intel Xeon).", "relaxation of the sheet on the film with PET-MAD and D3, 16 runs (180 atoms): 289 to 838 s each on 4 vCPUs (AMD EPYC, Intel Xeon).", "r²SCAN+rVV10 relaxation of the stack in our DFT code, 16 runs (180 atoms): 81 to 252 s each on 16 vCPUs (AMD EPYC, Intel Xeon)."]}